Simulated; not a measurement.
{"formula": "Hf3TiZn4", "space_group": "P4/mmm", "property": "Bader charges", "method": {"name": "r²SCAN, with Bader's analysis of the density", "program": "our DFT code", "known_error": "In our tests on over 100 crystals, our DFT code's and VASP's mean charges of an element differed by 0.01 e in the median, and by about 0.3 e at most, in perchlorates, where our DFT code's match a calculation with all the electrons."}, "notes": ["A Bader charge is not an oxidation state: in a salt it's usually smaller, and in an alloy it also counts how the atoms share the space.", "Our own script averages the atoms' charges, and gives any maximum of the density on a bond between two like atoms of a non-metal or metalloid to those atoms.", "Electrons between the atoms, as in an electride, count as an atom's unless the density has a maximum there.", "The values leave out spin–orbit coupling."], "caution": "The crystal's structure or ground state is in some doubt; see the notes after the results.", "structure": {"cell": {"a": 3.239, "c": 12.986}, "sites": [["Hf", "1a", 0, 0, 0], ["Hf", "2g", 0, 0, 0.2567], ["Ti", "1b", 0, 0, 0.5], ["Zn", "2h", 0.5, 0.5, 0.1286], ["Zn", "2h", 0.5, 0.5, 0.3875]], "relaxed_in": "r²SCAN", "starting_structure": "a calculated one from the Alexandria database"}, "values": {"mean_charges_e": {"Hf": 1.06, "Ti": 1.08, "Zn": -1.06}, "mean_basin_volumes_Å3": {"Hf": 16.6, "Ti": 12.3, "Zn": 18.5}}, "ground_state": {"method": "r²SCAN", "program": "our DFT code", "energy_above_hull_meV_per_atom": 20, "magnetic_order": "antiferromagnetic", "kind_of_order_is_decided_in_this_method": false}, "notes_on_the_results": {"notes": ["The remaining notes are on the crystal's structure and ground state.", "The magnetic order is undecided, since the lowest states are too close to rank with confidence. Only some starts reach its moments, and DFT often gives such a metal moments that the real one lacks, so this one's may not be real."]}, "run_times": {"this_property": ["Our DFT code, r²SCAN single point with Bader charges (16 atoms, 392 k-points, spin-polarised): 96 s on 16 vCPUs (AMD EPYC)."]}}